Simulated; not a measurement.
{"formula": "AgBiS2", "space_group": "C2/c", "property": "band gap", "method": {"name": "HSE06, without phonons or spin–orbit coupling, but for the values that name the coupling", "program": "dft", "known_error": "In our tests on 56 compounds of Tl, Pb or Bi, HSE06 without spin–orbit coupling missed the measured gap by 0.5 eV on average, and was usually too wide."}, "notes": ["HSE06's band edges were sought on its k-mesh, at points where the ground state's bands lie at or near their edges, and where its own levels pointed to a narrower gap. So a place that symmetry doesn't fix is usually taken from those bands, and is only rough.", "The change that spin–orbit coupling makes to the gap is from HSE06 made self-consistent with it.", "In our tests on 16 gaps under 4 eV, HSE06 with the coupling was 0.2 eV narrower than measured on average, and it can be 1 eV narrower in an ionic crystal.", "Coordinates of k are in the reciprocal axes of the conventional cell."], "values": {"band_gap_eV": 1.73, "gap_type": "indirect", "valence_top_at": "Γ", "conduction_bottom_at": "zone-boundary point k = (1, 0, 0)", "least_direct_gap_eV": 1.89, "least_direct_gap_at": "near k = (0.84, 0, −0.18)", "band_gap_with_spin_orbit_eV": 1.39, "least_direct_gap_with_spin_orbit_eV": 1.53}, "measured": ["Measured on AgBiS2 (phase not stated): band gap 0.9 eV (reflectivity).", "Measured on AgBiS2 (alloy, Fm-3m): band gap 0.98 eV (295 K, UV-Vis-NIR absorption).", "Measured on AgBiS2 (cubic distorted rocksalt, Fm-3m): optical gap 0.9 eV (bulk)."], "structure": {"cell": {"a": 13, "b": 4.301, "c": 13.705, "beta": 99.47}, "sites": [["Ag", "4a", 0, 0, 0], ["Ag", "4e", 0, 0.5139, 0.25], ["Bi", "8f", 0.2475, 0.0273, 0.3752], ["S", "8f", 0.108, 0.3628, 0.9227], ["S", "8f", 0.1366, 0.1076, 0.1952]], "relaxed_in": "r²SCAN", "starting_structure": "a calculated one from the Alexandria database"}, "ground_state": {"method": "r²SCAN", "program": "dft", "energy_above_hull_meV_per_atom": 10, "band_gap_eV": 1.33, "band_gap_with_spin_orbit_eV": 1.01, "magnetic_order": "none"}, "notes_on_the_results": {"notes": ["The remaining notes are on the crystal's structure and ground state.", "The crystal lies 10 meV per atom above another structure of this formula, one from our own calculations in space group P3_121."]}, "run_times": {"this_property": ["HSE06 single point with band energies (16 atoms, 54 k-points, bands at 9 k-points): 32 s on 32 vCPUs (AMD EPYC).", "HSE06 single point with band energies (16 atoms, 15 k-points, bands at 3 k-points): 20 s on 16 vCPUs (AMD EPYC).", "HSE06+SOC single point with band energies (16 atoms, 15 k-points, bands at 3 k-points): 60 s on 32 vCPUs (AMD EPYC).", "Together these used 54 vCPU-minutes."]}}